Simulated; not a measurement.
{"formula": "AgVP2Se6", "space_group": "P1", "property": "a calculation that gave no result", "of": {"calculation": "magnetocrystalline anisotropy", "settings": {"functional": "r2SCAN", "self-consistent": false}}, "method": {"name": "magnetocrystalline anisotropy, for the crystal as relaxed in r²SCAN+rVV10", "program": "dft"}, "notes": ["The remaining notes are on the crystal's structure and ground state.", "Without a U, the gap in r²SCAN+rVV10 of a compound with moments on an open d shell can be several times too narrow.", "r²SCAN+rVV10 can choose the wrong magnetic order, or give one to a crystal that really has none."], "structure": {"cell": {"a": 6.316, "b": 6.317, "c": 7.021, "alpha": 81.93, "beta": 73.29, "gamma": 60.96}, "sites": [["Ag", "1a", 0, 0, 0], ["V", "1a", 0.6994, 0.7004, 0.9999], ["P", "1a", 0.3045, 0.3453, 0.1646], ["P", "1a", 0.3993, 0.3553, 0.8365], ["Se", "1a", 0.0801, 0.3854, 0.7495], ["Se", "1a", 0.307, 0.9991, 0.2554], ["Se", "1a", 0.4654, 0.6709, 0.7555], ["Se", "1a", 0.5928, 0.3883, 0.2456], ["Se", "1a", 0.7404, 0.0045, 0.7372], ["Se", "1a", 0.9215, 0.6569, 0.2596]], "relaxed_in": "r²SCAN+rVV10", "starting_structure": "a measured one from the Crystallography Open Database"}, "ground_state": {"method": "r²SCAN+rVV10", "program": "dft", "energy_above_hull_meV_per_atom": 0, "magnetic_order": "ferromagnetic", "kind_of_order_is_decided_in_this_method": false}, "notes_on_the_results": {"notes": ["The anisotropy is not settled, since the spins' response to spin–orbit coupling comes out unstable. An unstable response may be the method's fault, or the calculated collinear order may be no minimum.", "The remaining notes are on the crystal's structure and ground state.", "The crystal's relaxation began in space group C2 with 10 atoms in the primitive cell, and didn't keep that symmetry."]}, "run_times": {"this_calculation": ["r²SCAN single point with force-theorem magnetic anisotropy, stopped by an error, 3 runs (40 atoms, 18 k-points, spin-polarised): 12 to 15 min each on 16 vCPUs, summing to 41 min."]}}